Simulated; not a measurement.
{"formula": "HgCd2S3", "space_group": "Cmc2_1", "property": "phonon spectrum", "method": {"name": "harmonic phonons by finite displacements in r²SCAN+rVV10", "program": "The DFT code for the forces and phonopy 4.13 for the dynamical matrices, with our own scripts for the force constants, their interpolation and the sums", "known_error": "In our tests of r²SCAN on insulators without moments, the highest optical frequency at Γ, without any longitudinal shift, was typically 1.3% from the measured one (91 crystals) and the entropy at 298 K 1.2% (62), with nine in ten within about 6 and 4%, but one soft polar mode was 30% too low. Those tests had phonopy's usual interpolation, and not this one, which hasn't been tested against measurement. It's least sure for the softest sound waves, which it can make too stiff or too soft, and so for the displacements, above all in layers, chains or molecules."}, "notes": ["The force constants are from frozen waves at 6 distinct wavevectors, on a superlattice that is at least 13 Å across.", "The LO–TO splitting is from Born charges and ε∞ found by perturbation theory with r²SCAN.", "The optical frequencies at Γ are without the shift of the longitudinal modes.", "The sums over the modes are given whether or not the crystal survives to each temperature, and leave out anharmonicity and thermal expansion.", "An instability between the calculated wavevectors could be missed, as could a weak one to a uniform strain.", "The Debye temperature is that of a Debye spectrum with the same mean frequency, and can lie far from the usual one, which rests on the sound waves.", "Wavevectors q are in the reciprocal axes of the conventional cell.", "The values leave out spin–orbit coupling.", "The remaining notes are on the crystal's structure and ground state.", "Without spin–orbit coupling, a narrow gap in r²SCAN+rVV10 of a compound of Sb, Te, Hg or Tl can be too wide as well as too narrow."], "values": {"has_imaginary_modes": false, "highest_frequency_cm-1": 301, "optical_frequencies_at_gamma_cm-1": [28, 29, 41, 43, 51, 53, 55, 59, 63, 64, 111, 116, 120, 120, 127, 209, 217, 219, 236, 238, 261, 264, 269, 270, 273, 275, 275, 276, 284, 284, 298, 298, 298], "highest_longitudinal_frequency_at_gamma_cm-1": 301, "frequencies_at_zone_boundary_cm-1": {"q = (0, 0, 1/2)": [22, 22, 25, 25, 29, 29, 38, 38, 58, 58, 58, 58, 90, 90, 124, 124, 129, 129, 227, 227, 228, 228, 247, 247, 263, 263, 279, 279, 286, 286, 287, 287, 288, 288, 291, 291], "q = (1, 0, 1/2)": [26, 26, 32, 32, 39, 39, 48, 48, 49, 49, 52, 52, 109, 109, 109, 109, 131, 131, 239, 239, 245, 245, 251, 251, 264, 264, 266, 266, 269, 269, 286, 286, 291, 291, 294, 294], "q = (1/2, 1/2, 1/2)": [27, 27, 32, 32, 37, 37, 48, 48, 51, 51, 52, 52, 102, 102, 117, 117, 128, 128, 240, 240, 245, 245, 250, 250, 263, 263, 267, 267, 269, 269, 286, 286, 290, 290, 293, 293], "q = (1, 0, 0)": [27, 28, 31, 34, 35, 41, 43, 43, 55, 59, 60, 65, 83, 93, 109, 122, 124, 128, 219, 231, 238, 244, 253, 256, 258, 258, 271, 273, 276, 277, 286, 289, 291, 292, 293, 299], "q = (1/2, 1/2, 0)": [28, 28, 31, 34, 35, 35, 46, 50, 52, 53, 64, 66, 83, 90, 114, 118, 124, 128, 222, 232, 238, 242, 244, 256, 260, 267, 271, 271, 276, 277, 287, 290, 290, 291, 293, 298]}, "dispersion_cm-1": {"(ζ, 0, 0)": {"ζ = 0": [0, 0, 0, 28, 29, 41, 43, 52, 53, 55, 59, 63, 64, 111, 116, 120, 120, 127, 209, 217, 236, 238, 261, 264, 267, 270, 273, 275, 275, 276, 282, 284, 284, 298, 298, 301], "ζ = 1/2*": [20, 21, 32, 35, 40, 41, 43, 49, 53, 54, 56, 63, 64, 109, 109, 121, 125, 127, 213, 223, 243, 245, 255, 256, 261, 263, 267, 271, 276, 280, 284, 287, 288, 296, 297, 299], "ζ = 1": [27, 28, 31, 34, 35, 41, 43, 43, 55, 59, 60, 65, 83, 93, 109, 122, 124, 128, 219, 231, 238, 244, 253, 256, 258, 258, 271, 273, 276, 277, 286, 289, 291, 292, 293, 299]}, "(0, ζ, 0)": {"ζ = 0": [0, 0, 0, 28, 29, 41, 43, 51, 54, 55, 59, 63, 64, 111, 116, 120, 120, 127, 209, 219, 236, 238, 258, 264, 269, 269, 270, 273, 275, 276, 284, 284, 288, 298, 298, 298], "ζ = 1/2*": [26, 27, 30, 31, 35, 37, 43, 47, 51, 54, 66, 66, 79, 103, 106, 120, 125, 127, 221, 233, 236, 242, 245, 256, 260, 264, 270, 273, 276, 281, 285, 288, 288, 294, 295, 297], "ζ = 1": [27, 28, 31, 34, 35, 41, 43, 43, 55, 59, 60, 65, 83, 93, 109, 122, 124, 128, 219, 231, 238, 244, 253, 256, 258, 258, 271, 273, 276, 277, 286, 289, 291, 292, 293, 299]}, "(0, 0, ζ)": {"ζ = 0": [0, 0, 0, 28, 29, 41, 44, 51, 53, 55, 59, 63, 64, 111, 117, 120, 120, 127, 217, 219, 236, 238, 258, 261, 269, 270, 271, 273, 275, 276, 284, 284, 288, 298, 298, 298], "ζ = 1/4*": [16, 16, 27, 29, 34, 36, 46, 49, 52, 55, 59, 59, 59, 108, 120, 125, 125, 125, 221, 221, 234, 235, 251, 253, 266, 266, 275, 277, 279, 279, 285, 285, 289, 295, 295, 296], "ζ = 1/2": [22, 22, 25, 25, 29, 29, 38, 38, 58, 58, 58, 58, 90, 90, 124, 124, 129, 129, 227, 227, 228, 228, 247, 247, 263, 263, 279, 279, 286, 286, 287, 287, 288, 288, 291, 291]}}, "density_of_states": {"bin_width_cm-1": 20, "percent_of_modes": [1, 16, 15, 3, 2, 6, 8, 0, 0, 0, 1, 7, 10, 15, 17]}, "mean_frequency_cm-1": 166, "mean_frequency_by_element_cm-1": {"Hg": 57, "Cd": 99, "S": 247}, "debye_temperature_of_the_mean_frequency_K": 318, "widest_gap_cm-1": 78, "branch_groups": [{"branches": 18, "range_cm-1": [0, 131], "kinetic_energy_percent": {"Cd": 59, "Hg": 32}}, {"branches": 18, "range_cm-1": [209, 301], "kinetic_energy_percent": {"S": 90}}], "zero_point_energy_meV_per_atom": 30.9, "vibrational_free_energy_meV_per_atom": {"50 K": 29, "100 K": 22, "200 K": -3, "298 K": -38, "600 K": -189, "1000 K": -449}, "vibrational_entropy_J_per_K_mol_atoms": {"50 K": 8.6, "100 K": 17.2, "200 K": 30.2, "298 K": 39.1, "600 K": 55.9, "1000 K": 68.5}, "isochoric_heat_capacity_J_per_K_mol_atoms": {"50 K": 9.6, "100 K": 15.6, "200 K": 21.4, "298 K": 23.2, "600 K": 24.5, "1000 K": 24.8}, "isochoric_specific_heat_at_298_K_J_per_g_K": 0.267, "mean_on_site_force_constant_N_per_m": {"Hg": 70, "Cd": 97, "S": 124}, "rms_displacement_along_one_axis_at_298_K_Å": {"Hg": 0.176, "Cd": 0.143, "S": 0.129}, "rms_displacement_along_one_axis_at_0_K_Å": {"Hg": 0.048, "Cd": 0.048, "S": 0.054}, "rms_displacement_by_axis_at_298_K_Å": {"Hg": {"a": 0.17, "b": 0.177, "c": 0.182}, "Cd": {"a": 0.142, "b": 0.141, "c": 0.146}, "S": {"a": 0.128, "b": 0.129, "c": 0.131}}}, "structure": {"cell": {"a": 12.447, "b": 7.189, "c": 6.767}, "sites": [["Hg", "4a", 0, 0.1678, 0], ["Cd", "8b", 0.1669, 0.3331, 0.4997], ["S", "4a", 0, 0.1683, 0.6216], ["S", "8b", 0.1679, 0.3351, 0.125]], "relaxed_in": "r²SCAN+rVV10", "starting_structure": "a calculated one from the Alexandria database"}, "ground_state": {"method": "r²SCAN+rVV10", "program": "dft", "energy_above_hull_meV_per_atom": 17, "magnetic_order": "none"}, "notes_on_the_results": {"notes": ["For the interpolation, each force constant, apart from the dipoles' part, which is summed by Ewald's method, is shared among its pair's periodic images, with weights that fall as the seventh power of their distance, and the shares are then adjusted to meet Born and Huang's conditions of rotational invariance and zero stress. That leaves the modes at the superlattice's own wavevectors as they were calculated.", "The zone's boundary is listed only where a wave doubles the cell. The softest mode there has 79% of its kinetic energy on Hg and 12% on Cd. Hg moves furthest.", "The dispersion's lines are in the reciprocal axes of the conventional cell, and run from Γ up to the wave that doubles the primitive cell. A point with * is interpolated, which is least sure for the lowest branches, and can make a real mode imaginary, or an imaginary one real. At ζ = 0 the longitudinal modes have their shift for that direction."]}, "run_times": {"this_property": ["r²SCAN+rVV10 single point, 87 runs: from 19 s (12 atoms, 6×6×6 k-mesh) to 1.7 min (24 atoms, 108 k-points) on 16 vCPUs, summing to 69 min.", "r²SCAN DFPT permittivity and Born charges with their ground state (12 atoms, 96 k-points, 336-point k-mesh for the density and further k-points of its own for the field's response): 2.5 min on 16 vCPUs (AMD EPYC).", "phonopy, phonon spectrum and thermal properties from given force constants (12 atoms): 2 s on 4 vCPUs (AMD EPYC).", "phonopy, phonon spectrum and thermal properties from given force constants (12 atoms): 11 s on 1 vCPU (Intel Xeon).", "phonopy, phonon density of states from given force constants (12 atoms): 3 s on 1 vCPU (Intel Xeon).", "phonopy, phonon dispersion from given force constants (12 atoms): 1 s on 1 vCPU (Intel Xeon).", "Together these used 19 vCPU-hours."]}}